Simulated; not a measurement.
{"formula": "Sr3GeBr2", "space_group": "Immm", "property": "band gap", "method": {"name": "HSE06, without phonons or spin–orbit coupling, but for the values that name the coupling", "program": "dft", "known_error": "In our tests on 27 semiconductors to which it gave under 1 eV, HSE06 missed the measured gap by 0.2 eV on average."}, "notes": ["The change that spin–orbit coupling makes to the gap is from HSE06 made self-consistent with it.", "Coordinates of k are in the reciprocal axes of the conventional cell."], "structure": {"cell": {"a": 4.597, "b": 6.265, "c": 13.865}, "sites": [["Sr", "2a", 0, 0, 0], ["Sr", "4i", 0, 0, 0.3549], ["Ge", "2d", 0.5, 0, 0.5], ["Br", "4j", 0.5, 0, 0.1774]], "relaxed_in": "r²SCAN+rVV10", "starting_structure": "a calculated one, made by putting other elements into a structure from the Materials Project or the Crystallography Open Database and relaxing it with the learned potential PET-OMat"}, "values": {"band_gap_eV": 0.46, "gap_type": "indirect, but nearly direct", "valence_top_at": "Γ", "conduction_bottom_at": "zone-boundary point k = (0, 0, 1)", "least_direct_gap_eV": 0.48, "least_direct_gap_at": "Γ", "band_gap_with_spin_orbit_eV": 0.46, "least_direct_gap_with_spin_orbit_eV": 0.48}, "ground_state": {"method": "r²SCAN+rVV10", "program": "dft", "energy_above_hull_meV_per_atom": 0, "band_gap_eV": 0.17, "magnetic_order": "none"}, "run_times": {"this_property": ["HSE06 single point with band energies, 2 runs (6 atoms, 72 k-points): 17 s (bands at 1 k-point) and 25 s (bands at 4 k-points) on 16 vCPUs.", "r²SCAN+SOC single point with band energies (6 atoms, 64 k-points, with a search for the band edges over many further k-points): 4 s on 16 vCPUs (AMD EPYC).", "HSE06 single point with band energies, 2 runs (6 atoms, 48 k-points): 8 s (bands at 4 k-points) and 10 s (bands at 2 k-points) on 16 vCPUs.", "HSE06+SOC single point (6 atoms, 48 k-points): 73 s on 16 vCPUs (Intel Xeon).", "HSE06+SOC single point with band energies (6 atoms, 48 k-points, bands at 4 k-points): 1.8 min on 16 vCPUs (Intel Xeon).", "r²SCAN single point, 2 runs (6 atoms): 3 s (48 k-points) and 7 s (200 k-points) on 4 vCPUs (AMD EPYC).", "r²SCAN single point with band energies, 2 runs (6 atoms, 135 k-points): 8 s (bands at 9 k-points) and 12 s (bands at 110 k-points) on 4 vCPUs (AMD EPYC).", "Together these used 68 vCPU-minutes."]}}